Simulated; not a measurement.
{"formula": "Mo2Ga2C", "space_group": "P6_3/mmc", "property": "dilute substitutional solute", "of": {"solute": "Zr"}, "method": {"name": "r²SCAN supercell, relaxed in a fixed cell and corrected for its strain", "program": "dft", "known_error": "In pure non-magnetic metals, plain r²SCAN missed 22 measured heats of solution by 0.13 eV on average and up to 0.5, 32 changes of volume by 0.6 Å³ and up to 3.8, with transition metals' the worst, and 18 bindings with a vacancy by 0.07 eV and up to 0.2, and all three heats at saturation were 0.3 to 0.7 eV too high; no compound was checked."}, "notes": ["One atom of Zr took the place of one of Mo or Ga or C in a supercell of 90 atoms that repeats every 9.1 Å, and the atoms were relaxed in the fixed cell. Each of three unlike sites was calculated."], "caution": "Some of these results are doubtful; see the notes after them.", "structure": {"cell": {"a": 3.048, "c": 17.96}, "sites": [["Mo", "4f", "1/3", "2/3", 0.0652], ["Ga", "4f", "1/3", "2/3", 0.6817], ["C", "2a", 0, 0, 0]], "relaxed_in": "r²SCAN", "starting_structure": "a calculated one from the Materials Cloud three-dimensional crystals database, as copied in the data set Massive Atomic Diversity"}, "values": {"replaces": "Mo", "heat_of_solution_from_its_element_eV": -1.1, "chemical_potential_of_the_replaced_atom_for_that_heat_from_its_element_eV": -0.23, "heat_of_solution_at_saturation_eV": 0.84, "change_of_volume_Å3_per_solute_atom": 3.3}, "ground_state": {"method": "r²SCAN", "program": "dft", "energy_above_hull_meV_per_atom": 22, "magnetic_order": "none"}, "notes_on_the_results": {"notes": ["Its heat of solution on Mo is −1.10 eV, counted from ω-Zr (space group P6/mmm, lower in r²SCAN than its usual form), so dissolving it gives off heat. By these energies the host lies above a mixture of other phases, and so can't grow in equilibrium. The conditions that those would set stand in for its growth, and of them the one that favours the solute most is taken, with a chemical potential, counted from the element at 0 K, of −0.23 eV for Mo, in equilibrium with solid MoGa₂ from Alexandria and solid MoGa₄ (structure by analogy). The heat would be 0.26 eV on Ga and 2.06 eV on C, in the growth that favours each. So those differences needn't be site preferences. The Zr prefers the site of Mo to that of Ga by 1.38 eV where the host is grown poorest in Mo, and the site of Mo to that of Ga by 1.32 eV where it is poorest in Ga or C. At saturation the heat on Mo is 0.84 eV, with chemical potentials, counted from the elements at 0 K, of −1.94 eV for Zr and −0.22 eV for Mo, in equilibrium with solid MoC from the Materials Project and solid ZrMoC₂ from our own calculations. That heat depends on how stable solid ZrMoC₂ really is, for which only a predicted structure was used. The higher the heat at saturation, the less dissolves. The host lies 22 meV per atom above its competing phases of other formulas, and is taken as level with them for the chemical potentials, which is a convention: setting them by the host and some of those phases could move a heat by many times that much.", "With the Zr on Mo, relaxing moves the nearest atoms: 3 C by 0.02 Å outwards. The Zr ends 0.17 Å off the site, and as nearest neighbours has 3 C at 2.23 Å. By the cell's stress and the host's bulk modulus, each atom of Zr would swell the crystal by 3.3 Å³, or 23% of a mean atom's volume. The Zr has next to no moment.", "On Ga the Zr would change the volume by +3.5 Å³, and has 7 Ga at 2.64 to 3.06 Å and 3 Mo at 2.78 Å.", "With the Zr on C, a check fails. Of the 53 atoms over 5.3 Å away, it moves 2 by more than the 0.5 Å that is allowed. The largest such move is Ga's 0.79 Å, so the supercell may be too small for it, or the crystal unstable. That bears only on a much dearer site's figure.", "No site between the atoms was calculated. Each cell was relaxed again after the Zr had been pushed 0.3 Å off its place, so that no symmetry could hold it. That lowered the cell's energy by 6.04 eV for the lone Zr on C, and the results above are for that form. A lower form may still have been missed. Zero-point motion and the entropy of vibrations are left out."]}, "run_times": {"this_property": ["Choice of a supercell: 2 s on 16 vCPUs (AMD EPYC).", "r²SCAN single point (10 atoms, 1,764 k-points): 27 s on 4 vCPUs (AMD EPYC).", "r²SCAN single point, 2 runs (10 atoms, 1,764 k-points): 32 s each on 4 vCPUs (AMD EPYC).", "r²SCAN single point, 8 runs (90 atoms): from 69 s (18 k-points, spin-polarised) to 13 min (196 k-points) on 16 vCPUs (AMD EPYC), summing to 29 min.", "r²SCAN single point (90 atoms, 196 k-points): 8.3 min on 32 vCPUs (AMD EPYC).", "r²SCAN relaxation in a fixed cell, 10 runs (90 atoms, 18 k-points): from 39 s (5 steps) to 11 min (29 steps) on 16 vCPUs (AMD EPYC), summing to 29 min.", "Together these used 20 vCPU-hours.", "Its runs, timed or not, include those on the perfect crystal, but not any shared ones behind its elements' energies and its competing phases."]}}